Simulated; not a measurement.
{"formula": "Ca4Al6O13", "space_group": "I-43m", "property": "Seebeck coefficient against doping and temperature", "of": {"carriers": "holes"}, "method": {"name": "Boltzmann equation at a constant relaxation time, on r²SCAN's bands with spin–orbit coupling", "program": "The DFT code and BoltzTraP2 26.3.1"}, "notes": ["BoltzTraP2 interpolated the bands from 26 k-points that symmetry leaves distinct, and misses further points near the edges by about 1 meV.", "Each mass is that of one parabolic band with as many holes and the same conductivity or Seebeck coefficient.", "While one sign of carrier conducts, the coefficient depends on how the relaxation time changes with energy, and not on its length. The second set of values has scattering in proportion to the density of states, which in doped crystals missed measurements by more, nearly always falling short, and sometimes had the wrong sign.", "Doping only moves the Fermi level in the static crystal's bands, which is crude at 10²¹ per cm³. Phonon drag and polarons are left out, and whether the crystal can be so doped or so heated isn't calculated.", "The remaining notes are on the crystal's structure and ground state.", "The gap in r²SCAN is typically 20 to 30% too narrow, by our tests."], "caution": "Some of these results are doubtful; see the notes after them.", "structure": {"cell": {"a": 8.795}, "sites": [["Ca", "8c", 0.1538, 0.1538, 0.1538], ["Al", "12d", 0.25, 0.5, 0], ["O", "2a", 0, 0, 0], ["O", "24g", 0.1397, 0.1397, 0.4101]], "relaxed_in": "r²SCAN", "starting_structure": "a calculated one from the Materials Project"}, "values": {"net_doping_per_cm3": [1e+18, 1e+19, 1e+20, 1e+21], "seebeck_coefficient_microvolt_per_K": {"300 K": [828, 630, 431, 230], "600 K": [918, 720, 522, 327], "900 K": [992, 795, 597, 401]}, "seebeck_coefficient_with_scattering_by_density_of_states_microvolt_per_K": {"300 K": [794, 596, 398, 202], "600 K": [967, 770, 572, 382], "900 K": [1039, 842, 644, 448]}, "conductivity_over_relaxation_time_1e18_per_ohm_m_s": {"300 K": [0.00031, 0.0031, 0.03, 0.28], "600 K": [0.00019, 0.0019, 0.019, 0.18], "900 K": [0.0002, 0.002, 0.02, 0.2]}, "fermi_level_below_the_valence_band_top_eV": {"300 K": [-0.22, -0.16, -0.1, -0.03], "600 K": [-0.47, -0.35, -0.23, -0.11], "900 K": [-0.72, -0.55, -0.37, -0.18]}, "conductivity_mass_in_electron_masses": {"300 K": [92, 92, 93, 100], "600 K": [150, 150, 150, 160], "900 K": [140, 140, 140, 140]}, "seebeck_mass_in_electron_masses": {"300 K": [13, 13, 13, 12], "600 K": [13, 13, 13, 14], "900 K": [16, 16, 16, 16]}, "highest_power_factor_over_relaxation_time_1e10_W_per_m_K2_s": {"300 K": 1.5, "600 K": 1.9, "900 K": 3.2}, "doping_at_that_power_factor_per_cm3": {"300 K": 1e+21, "600 K": 1e+21, "900 K": 1e+21}, "seebeck_coefficient_at_that_power_factor_microvolt_per_K": {"300 K": 230, "600 K": 327, "900 K": 401}, "gap_of_these_bands_eV": 4.5}, "ground_state": {"method": "r²SCAN", "program": "dft", "energy_above_hull_meV_per_atom": 38, "magnetic_order": "none"}, "notes_on_the_results": {"notes": ["The holes are so heavy that they may hop rather than move in bands, which the calculation assumes.", "The bands have a gap of 4.50 eV, against a gap of 4.51 eV without spin–orbit coupling.", "Within 0.3 eV of their top, the valence bands have maxima at H (one valley, shared by 2 bands), at H (one valley, 0.02 eV lower), at H (one valley, shared by 3 bands, 0.16 eV lower) and at Γ (one valley, shared by 3 bands, 0.23 eV lower). Valleys with a barrier of under 15 meV between them count as one.", "The highest power factor is sought among the dopings of 10¹⁷ to 10²¹ per cm³ that give the coefficient the carriers' own sign, and leave the Fermi level within 0.5 eV of the gap. At 300, 600 and 900 K it is still rising at one of those limits.", "The remaining notes are on the crystal's structure and ground state.", "Learned potentials relaxed some other structures of this formula and put them higher, and DFT didn't calculate them, so one may still be lower."], "on_the_method": {"known_error": "In our only tests with gaps over 1 eV in r²SCAN, on three oxides and TiCoSb, whose gaps reach 2.2 eV, it fell short of all 14 measured coefficients, typically by a third."}}, "run_times": {"this_property": ["r²SCAN+SOC single point with band energies, 3 runs (23 atoms, 3×3×3 k-mesh): from 13 s (bands at 10 k-points) to 46 s (bands at 40 k-points) on 16 vCPUs (AMD EPYC), summing to 74 s.", "BoltzTraP2, band interpolation and Boltzmann transport (23 atoms, 40 bands, 26 irreducible k-points): 10 s on 4 vCPUs (AMD EPYC).", "BoltzTraP2, band interpolation and search for valleys (23 atoms, 40 bands, 26 irreducible k-points): 3 s on 4 vCPUs (AMD EPYC).", "Together these used 21 vCPU-minutes."]}}